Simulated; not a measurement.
{"formula": "Np2H2IBr3", "space_group": "P3m1", "property": "magnetic ground state among collinear orders", "method": {"name": "r²SCAN+rVV10", "program": "dft", "known_error": "On compounds of Ce, Yb and the actinides in our tests, it told rightly whether a magnet has a net moment or is an antiferromagnet in 29 of 41, and gave moments to 30 of 43 that have no magnetic order."}, "notes": ["The moments are spins alone, and a site's is that within a sphere whose radius is about 0.4 of its atom's shortest bond.", "A label such as Np1 counts that element's sites, in the structure's order.", "The values with spin–orbit coupling rest on a further run, with no atom moved and the spins started along c. All the others leave it out. A small change in an actinide's spin doesn't show that the coupling matters little.", "A partly filled 5f shell has several states in r²SCAN, and a calculation can end in one that is up to 0.1 eV per atom above the lowest, with another gap and another ranking of the magnetic orders.", "The moments on neptunium are the spins alone, without the orbital moment, which opposes the spin and is usually as large or larger. The real moments on neptunium, and their order, may be quite different, or they may vanish.", "r²SCAN puts the filled 5f levels of neptunium too high and the empty ones too low, so the real gap may be much wider than r²SCAN's, as it was by 1.5 to 2 eV in our tests of three dioxides.", "With spin–orbit coupling a gap in r²SCAN+rVV10 is usually too narrow, so it needn't be nearer the real one than the gap without.", "The nearest spins form triangles, whose three spins can't all be opposed. So a non-collinear order, which this search leaves out, may be lower."], "caution": "Some of these results are doubtful; see the notes after them.", "values": {"magnetic_order": "ferrimagnetic", "kind_of_order_is_decided_in_this_method": true, "net_moment_μB_per_formula_unit": 0.0, "site_moments_μB": {"Np1": [3.35, -3.35], "Np2": [3.36, -3.36]}, "with_spin_orbit": {"sizes_of_spin_moments_μB": {"Np": 3.22}}, "without_it_on_the_same_k_points": {"sizes_of_spin_moments_μB": {"Np": 3.36}}, "list_of_orders": [{"order": "the ground state's order (spins opposed in 2/3 of the Np1–Np1 pairs at 4.00 Å, 2/3 of the Np2–Np2 pairs at 4.00 Å, 1/3 of the Np1–Np1 pairs at 6.92 Å and all of the Np1–Np2 pairs at 7.41 Å)", "energy_meV_per_magnetic_atom": -1.9}, {"order": "spins opposed in 2/3 of the Np1–Np1 pairs at 4.00 Å, 2/3 of the Np2–Np2 pairs at 4.00 Å, 1/3 of the Np1–Np1 pairs at 6.92 Å and none of the Np1–Np2 pairs at 7.41 Å", "energy_meV_per_magnetic_atom": -1.9}, {"order": "spins opposed in 2/3 of the Np1–Np1 pairs at 4.00 Å, none of the Np2–Np2 pairs at 4.00 Å, 2/3 of the Np1–Np1 pairs at 6.92 Å and half of the Np1–Np2 pairs at 7.41 Å", "energy_meV_per_magnetic_atom": -0.1}, {"order": "parallel spins", "energy_meV_per_magnetic_atom": 0}]}, "structure": {"cell": {"a": 3.995, "c": 14.386}, "sites": [["Np", "1a", 0, 0, 0], ["Np", "1a", 0, 0, 0.4839], ["H", "1b", "1/3", "2/3", 0.4838], ["H", "1c", "2/3", "1/3", 0.9959], ["I", "1b", "1/3", "2/3", 0.8472], ["Br", "1b", "1/3", "2/3", 0.1341], ["Br", "1c", "2/3", "1/3", 0.3489], ["Br", "1c", "2/3", "1/3", 0.6185]], "relaxed_in": "r²SCAN+rVV10", "starting_structure": "a calculated one from the Open Quantum Materials Database"}, "ground_state": {"method": "r²SCAN+rVV10", "program": "dft", "energy_above_hull_meV_per_atom": 0}, "notes_on_the_results": {"notes": ["By their coarse meshes of k-points, the list's energies can be several meV off.", "Its opposed Np moments are equal, as in an antiferromagnet, and it counts as ferrimagnetic only because the cell that was calculated lacks the symmetry that relates their sites in the structure that is given. Spins are opposed in 2/3 of the Np1–Np1 pairs at 4.00 Å and in 2/3 of the Np2–Np2 pairs at 4.00 Å.", "This is the lowest state found from 12 collinear starts. The list's distances and energies, per Np, are from rougher runs with fewer k-points, on the structure to which parallel spins first relaxed. With the two compared states relaxed and with the full k-points, this state lies 4.9 meV per Np below parallel spins. The list leaves out further states, from +0.2 up.", "Parallel spins gain 6.0 meV per Np by a distortion that changes the crystal's symmetry, to which an opposed order led, and the comparison allows for that. Much of that gain may come from another filling of the f orbitals, and not from the atoms' moves.", "In its magnetic order, a distortion shifts atoms by up to 0.09 Å, which is averaged out in the structure that is given.", "The ground state's band edges weren't searched for again with spin–orbit coupling, so its gap with that may be too wide."]}}